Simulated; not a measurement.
{"formula": "La3CoAg2", "space_group": "Cmmm", "property": "vacancy", "of": {"defect": "Ag vacancy", "charge": 0}, "method": {"name": "r²SCAN supercell, relaxed in a fixed cell", "program": "dft", "known_error": "In 25 pure metals the vacancy's energy was 0.3 eV from the measured one on average and up to 1.1 eV off; no alloy or metallic compound was checked, and of magnetic compounds only two oxides, whose O vacancies were 0.3 and 0.9 eV too high."}, "notes": ["The remaining notes are on the crystal's structure and ground state.", "r²SCAN puts the magnetic metals Cr, Fe and Co too low in energy beside many of their compounds, so one that has been made can seem unstable, most of all where that element is among its competing phases."], "structure": {"cell": {"a": 5.164, "b": 16.027, "c": 3.864}, "sites": [["La", "2a", 0, 0, 0], ["La", "4j", 0, 0.3648, 0.5], ["Co", "2b", 0.5, 0, 0], ["Ag", "4i", 0, 0.2047, 0]], "relaxed_in": "r²SCAN", "starting_structure": "a calculated one from the Alexandria database"}, "values": {"formation_energy_with_its_atom_put_in_its_element_eV": null, "element_as": null, "change_of_net_moment_muB": null}, "ground_state": {"method": "r²SCAN", "program": "dft", "energy_above_hull_meV_per_atom": 66, "magnetic_order": "none"}, "notes_on_the_results": {"notes": ["Its energy isn't settled. Of the 31 atoms over 5.1 Å away, it moves 2 by more than the 0.5 Å that is allowed. The largest such move is Co's 1.33 Å, so the supercell may be too small for it, or the crystal unstable. The crystal itself has a lower form, into which the defect lets it relax. With the atom put back, the supercell of 48 atoms relaxes to 6 meV per atom under the crystal, or 0.30 eV in all. There Co has moved furthest, by 1.28 Å, and to within 0.1 Å the space group is Cmmm. In a metal, so small a gain may come from the sampling of k-points. It changes the moments of atoms over 5.1 Å away by up to 0.5 μB, so either its own holes or electrons have settled far from it, or the whole supercell has turned magnetic. In a supercell of 48 atoms that repeats every 9.3 Å, the calculation gave 0.70 eV for the vacancy, against fcc Ag (space group Fm-3m). The vacancy is set against the supercell relaxed without it, which lies 0.30 eV under the undistorted crystal. The cell's net moment changed by 0.32 μB. A lone vacancy's energy in this crystal may be very different, so nothing here counts as a value. A learned potential (PET-OMat) gave DFT its first guess."]}, "run_times": {"this_property": ["The learned potential PET-OMat, relaxations of a supercell with a vacancy (47 atoms, 1 defect position): 35 s on 16 vCPUs (AMD EPYC).", "r²SCAN relaxation in a fixed cell, 5 runs (16 k-points): from 59 s (48 atoms, 6 steps) to 15 min (47 atoms, spin-polarised, 3 steps) on 16 vCPUs, summing to 26 min.", "r²SCAN single point, 8 runs: from 2.1 min (48 atoms, 120 k-points) to 55 min (47 atoms, 120 k-points, spin-polarised) on 16 vCPUs, summing to 1.8 h.", "r²SCAN single point, 2 runs (6 atoms): 12 s (128 k-points) and 46 s (960 k-points) on 4 vCPUs (Intel Xeon).", "Together these used 36 vCPU-hours.", "Its runs, timed or not, include those on the perfect crystal, but not any shared ones behind its element's energy."]}}